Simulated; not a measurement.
{"molecule": "ReOBr", "what": "The cross section and rate for the ionisation of bromooxorhenium by electrons, with its polarisability, in the gas", "formula": "BrORe", "about": "Each species is calculated as one molecule in vacuum, in its lowest form found. Molecules are chosen to fill series, and some have never been made.", "series": ["The ions of MOBr, in the gas", "The ions of Re(O)X, in the gas", "The ions of ReOₙBr, in the gas"], "method": {"structure": "The lowest form found of the neutral, a triplet, from starts that the learned potential OrbMol-v2 proposed. It was relaxed in ωB97X-D3(BJ), in PySCF.", "cross_section": "The binary-encounter-Bethe (BEB) model of Kim and Rudd (Phys. Rev. A 50, 3954), a formula with no fitted constant, on the binding and kinetic energies of Hartree–Fock orbitals from PySCF 2.15.1. Those are in def2-TZVP. The level with the largest share (96%) of the orbital that ωB97X-D3(BJ)'s ion lacks is moved to ωB97M-V's vertical ionisation energy, as is any that lies above that, and the others keep Hartree–Fock's energies, which are often too deep. The rates depend strongly on those levels, so they're rougher than the peak. It's the total over all the ions that a collision gives, but leaves out excitation followed by autoionisation. Orbitals of like energies are listed together. Atoms beyond Ne have that basis uncontracted, and SBKJC core potentials, after Huo and Kim (Chem. Phys. Lett. 319, 576). Ionisation from those cores is left out.", "on_G₀W₀'s_levels": "The same sum, on ωB97X-D3(BJ)'s orbitals in that basis, with their binding energies from PySCF's G₀W₀ (density-fitted, by analytic continuation), and with no level moved. Each estimates a band of the photoelectron spectrum, without spin–orbit coupling, though beyond about 20 eV a real band often breaks up into satellites. Levels that DFT puts deeper than 40 eV only keep DFT's energies, and are marked so. A level's make-up is Löwdin's, in the free atoms' orbitals. Each spin has levels of its own, which only roughly stand for the ion's multiplets.", "dipole_and_polarisability": "ωB97M-V without its VV10 term, in PySCF, with all electrons in x2c-TZVPPall and diffuse functions. The polarisability is the electronic part alone, from the dipole in small static fields."}, "checks_against_measurements": ["On 1 measured peak cross section of a transition metal's compound, BEB on Hartree–Fock's levels is off by 0.30 Å² (2.0%), but that is too few to judge. BEB on G₀W₀'s levels is off by 9.7%.", "The rates, and the cross sections away from the peak, aren't checked.", "On 23 measured first photoelectron bands of transition metals' compounds (mostly closed shells), G₀W₀ is off by a mean of 0.25 eV (2.6%) and at most 0.7 eV, which passes the limit of 5% that was set beforehand. Their deeper levels aren't checked.", "On 16 measured polarisabilities (of hydrides, halides, three metallocenes and OsO4), ωB97M-V is off by a mean of 0.31 Å³ (3.6%), which passes the limit of 6% that was set beforehand, as do its trends. It had no case like this one, so this counts as unchecked."], "vertical_ionisation_energy_eV": {"ωB97M-V": 8.98, "PBE0-D3(BJ)": 8.75, "r²SCAN-D4": 8.68, "B2GP-PLYP-D3(BJ)": 8.92, "CCSD(T)": 8.8}, "Hartree–Fock_orbitals_[binding_eV,kinetic_eV,electrons]": [[9.6, 42.0, 1, "moved to the ionisation energy"], [10.0, 32.3, 1], [11.0, 39.9, 1], [11.2, 33.1, 1], [12.2, 18.9, 2], [12.5, 27.9, 1], [13.4, 36.9, 1], [13.6, 29.0, 1], [13.9, 30.7, 1], [14.4, 48.8, 1], [15.3, 51.0, 1], [15.9, 56.2, 2], [16.9, 64.0, 1], [17.0, 56.9, 1], [28.4, 14.6, 2], [34.1, 80.8, 1], [35.5, 84.2, 1], [57.7, 54.3, 2], [60.5, 52.9, 2], [62.0, 52.7, 2], [101.5, 39.9, 1], [103.8, 39.4, 1], [561.0, 794.6, 2]], "BEB_cross_section_Å²": {"10 eV": 0.0734, "12 eV": 0.438, "15 eV": 1.65, "20 eV": 3.98, "30 eV": 6.96, "50 eV": 9.25, "70 eV": 9.71, "100 eV": 9.44, "200 eV": 7.55, "500 eV": 4.48, "1000 eV": 2.73}, "its_peak": {"eV": 74, "Å²": 9.71}, "BEB_rate_coefficient_for_Maxwellian_electrons_m³_per_s": {"kT = 2 eV": {"value": 2.7e-16, "with_the_methods'_highest_and_lowest_ionisation_energies": [2.7e-16, 3e-16]}, "kT = 3 eV": {"value": 2.2e-15, "with_the_methods'_highest_and_lowest_ionisation_energies": [2.2e-15, 2.3e-15]}, "kT = 5 eV": {"value": 1.4e-14, "with_the_methods'_highest_and_lowest_ionisation_energies": [1.4e-14, 1.4e-14]}, "kT = 10 eV": {"value": 7.1e-14, "with_the_methods'_highest_and_lowest_ionisation_energies": [7.1e-14, 7.2e-14]}}, "on_G₀W₀'s_levels": {"G₀W₀_levels_[binding_eV,kinetic_eV,electrons,make-up]": [[8.3, 39.1, 1, "70% Re 5d, 24% Re 6s"], [9.1, 32.6, 1, "48% Re 6s, 37% Re 5d"], [9.4, 45.4, 1, "72% Re 5d"], [9.7, 43.6, 1, "70% Re 5d, 27% Br 4p"], [11.6, 19.8, 1, "89% Br 4p"], [11.6, 22.5, 1, "88% Br 4p"], [11.9, 26.1, 2, "73% Br 4p"], [12.6, 32.3, 1, "63% Br 4p, 25% O 2p"], [13.0, 29.6, 1, "61% Br 4p"], [14.1, 54.3, 3, "65% O 2p, 29% Re 5d"], [14.6, 57.4, 2, "58% O 2p, 26% Re 5d"], [15.1, 54.6, 1, "51% O 2p, 28% Re 5d"], [24.5, 15.0, 2, "92% Br 4s"], [29.3, 83.8, 2, "80% O 2s"], [52.8, 54.1, 2, "100% Re 5p", "DFT's"], [54.6, 53.3, 3, "98% Re 5p", "DFT's"], [55.5, 52.8, 1, "95% Re 5p", "DFT's"], [92.3, 40.3, 2, "98% Re 5s", "DFT's"], [524.8, 793.9, 2, "100% O 1s", "DFT's"]], "BEB_cross_section_Å²": {"10 eV": 0.282, "12 eV": 0.926, "15 eV": 2.57, "20 eV": 5.3, "30 eV": 8.57, "50 eV": 11.0, "70 eV": 11.3, "100 eV": 10.9, "200 eV": 8.61, "500 eV": 5.06, "1000 eV": 3.07}, "its_peak": {"eV": 70, "Å²": 11.3}, "BEB_rate_coefficient_for_Maxwellian_electrons_m³_per_s": {"kT = 2 eV": 5.1e-16, "kT = 3 eV": 3.5e-15, "kT = 5 eV": 2e-14, "kT = 10 eV": 9e-14}, "agreement": "Its first level, at 8.28 eV, is 5% below ωB97M-V's vertical ionisation energy without its spin–orbit shift. Its peak is 17% above that on Hartree–Fock's levels, and its rate at kT = 3 eV is 59% above theirs."}, "in_ωB97M-V": {"dipole_moment_D": 1.52, "mean_polarisability_Å³": 10.3}, "atoms_in_ωB97X-D3(BJ)_Å": "Re 0.000 0.000 0.000; O -0.077 0.880 1.400; Br 1.599 -1.525 -0.818", "run_times": ["ωB97X-D3(BJ) relaxations of a neutral species, with its vibrations, and its single points in four functionals and with spin–orbit coupling, and its ions at that structure, its Hartree–Fock orbitals and its dipole in small fields, in PySCF (3 atoms): 1,665 s on 4 vCPUs (AMD EPYC).", "ωB97X-D3(BJ) single points of a neutral and its cation, with the neutral's Hartree–Fock orbitals and G0W0 levels, in PySCF (3 atoms): 65 s on 4 vCPUs (AMD EPYC)."]}